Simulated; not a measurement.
{"formula": "AgMg2AlSe4", "space_group": "I-42m", "property": "large polarons", "method": {"name": "r²SCAN+rVV10, by Fröhlich's model and Feynman's solution of it, from the band masses, the Born charges and the vibrations at Γ, with the response to a field in r²SCAN", "program": "dft", "known_error": "In our tests on six simple semiconductors and halides, the electrons' coupling lay within 20% of the value that follows from measurements in five (listed by Devreese, arXiv:cond-mat/0004497) and was half of it in CuCl (whose measured phonon we took from memory), and holes, edges of d or f bands and compounds of Pb, Bi or Po weren't tested."}, "notes": ["Spin–orbit coupling is left out. Where an edge is made of the levels of Se, other than s levels, it can change that carrier's mass severalfold, and the other values change with the mass.", "Masses are in electron masses, at the polar phonons' energy from each band edge, and α is the Fröhlich coupling. The model leaves out short-range forces, which can trap a carrier whatever its α.", "Here k is in the reciprocal vectors of the cell that is given.", "The remaining notes are on the crystal's structure and ground state.", "r²SCAN+rVV10 puts Cu's and Ag's filled d levels too high, so such a compound's gap is typically 0.6 to 1.1 eV too narrow, and can close."], "values": {"electron_frohlich_coupling": 0.508, "electron_polaron_binding_meV": 20, "electron_polaron_mass_m_e": 0.21, "hole_frohlich_coupling": 1.59, "hole_polaron_binding_meV": 63, "hole_polaron_mass_m_e": 2.9, "mean_longitudinal_polar_phonon_meV": 39}, "structure": {"cell": {"a": 5.971, "c": 11.289}, "sites": [["Ag", "2a", 0, 0, 0], ["Mg", "4d", 0, 0.5, 0.25], ["Al", "2b", 0, 0, 0.5], ["Se", "8i", 0.2305, 0.2305, 0.3775]], "relaxed_in": "r²SCAN+rVV10", "starting_structure": "a calculated one from the Alexandria database"}, "ground_state": {"method": "r²SCAN+rVV10", "program": "dft", "energy_above_hull_meV_per_atom": 10, "magnetic_order": "none"}, "notes_on_the_results": {"notes": ["ε∞ is 5.06 and ε₀ is 7.33, and 1/ε∞ − 1/ε₀, as a mean over directions, is 0.0613. The longitudinal polar modes that screen most lie between 20 and 48 meV.", "Electrons, at Γ: the conductivity mass is 0.20, and α uses ⟨√m⟩² = 0.19. Summed over the polar modes, α is 0.51, and with a mean phonon of 39 meV the length √(ħ/2mω) is 22.5 Å. The polaron is bound by 20.0 meV, and its mass is 0.21.", "Holes, at a point near k = (0.57, 0, 0): the conductivity mass is 2.1, and α uses ⟨√m⟩² = 1.9. Summed over the polar modes, α is 1.59, and with a mean phonon of 39 meV the length √(ħ/2mω) is 7.2 Å. The polaron is bound by 63.5 meV, and its mass is 2.9. Another valley at Γ, 0.07 eV further from the gap, is left out.", "Each band within 0.12 eV of an edge is calculated out to 0.4 Å⁻¹ from it, and interpolated smoothly between the calculated directions. The conductivity mass is from the carriers' mean squared speed in those bands, by Boltzmann's weights. Their kT is set to two fifths of the phonons' energy, so that a parabolic band's current would be carried at that energy.", "For the coupling and the range of masses, a band is taken as a parabola in each direction, which understates α and the polaron's mass where it flattens further out. Where it doesn't reach the phonons' energy, the parabola is fitted where it comes nearest to that, and is rough. In the coupling, a split-off band counts by its Boltzmann factor at 300 K, or is left out if it's over 0.04 eV away and flat in some direction. A polaron's mass is the conductivity mass times the factor that Feynman's whole solution gives for the ellipsoid that best fits its band."]}, "run_times": {"this_property": ["r²SCAN+rVV10 finite-difference Γ-point phonons with their ground state (8 atoms, 75 k-points): 81 s on 16 vCPUs (AMD EPYC).", "r²SCAN DFPT permittivity and Born charges with their ground state (8 atoms, 75 k-points, 144-point k-mesh for the field's response in a reduced basis): 5.5 min on 4 vCPUs (AMD EPYC).", "r²SCAN+rVV10 single point with band energies, 4 runs (8 atoms, 75 k-points): from 12 s (bands at 1 k-point) to 36 s (bands at 49 k-points) on 4 vCPUs, summing to 99 s.", "r²SCAN+rVV10 single point with band energies (8 atoms, 75 k-points, bands at 99 k-points): 8 s on 16 vCPUs (AMD EPYC).", "Together these used 53 vCPU-minutes."]}}